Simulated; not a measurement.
{"formula": "Ni4PtIn", "space_group": "F-43m", "property": "Bader charges", "method": {"name": "r²SCAN, with Bader's analysis of the density", "program": "our DFT code", "known_error": "In our tests on over 100 crystals, our DFT code's and VASP's mean charges of an element differed by 0.01 e in the median, and by about 0.3 e at most, in perchlorates, where our DFT code's match a calculation with all the electrons."}, "notes": ["A Bader charge is not an oxidation state: in a salt it's usually smaller, and in an alloy it also counts how the atoms share the space.", "Our own script averages the atoms' charges, and gives any maximum of the density on a bond between two like atoms of a non-metal or metalloid to those atoms.", "Electrons between the atoms, as in an electride, count as an atom's unless the density has a maximum there.", "The values leave out spin–orbit coupling."], "caution": "The crystal's structure or ground state is in some doubt; see the notes after the results.", "values": {"mean_charges_e": {"Ni": -0.05, "Pt": -0.69, "In": 0.87}, "mean_basin_volumes_Å3": {"Ni": 10.9, "Pt": 18.6, "In": 13.9}}, "structure": {"cell": {"a": 6.725}, "sites": [["Ni", "16e", 0.6258, 0.6258, 0.6258], ["Pt", "4a", 0, 0, 0], ["In", "4c", 0.25, 0.25, 0.25]], "relaxed_in": "r²SCAN", "starting_structure": "a calculated one from the Alexandria database"}, "ground_state": {"method": "r²SCAN", "program": "our DFT code", "energy_above_hull_meV_per_atom": 135, "magnetic_order": "ferromagnetic"}, "notes_on_the_results": {"notes": ["The remaining notes are on the crystal's structure and ground state.", "DFT often gives a metal weak moments that the real one lacks, so this one's may not be real."]}, "run_times": {"this_property": ["Our DFT code, r²SCAN single point with Bader charges (6 atoms, 12×12×12 k-mesh, spin-polarised): 1.8 min on 4 vCPUs (Intel Xeon)."]}}